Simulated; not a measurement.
{"formula": "Cu2TiSe3", "space_group": "C2/m", "property": "point defect", "of": {"defect": "interstitial H"}, "method": {"name": "HSE06 supercell at one k-point, with the atoms held where r²SCAN left them after a search in PBEsol, and corrected for its size", "program": "VASP 6.6.1, with our DFT code for the band gap and the permittivities, our DFT code for the step to the valence-band top, and pydefect 0.10.1 for the correction", "known_error": "This sort of defect wasn't checked systematically, but donors' levels deeper than 0.1 eV were 0.3 eV from measured ones on average, and anion vacancies' 0.5 eV. Any check of this hybrid's levels against measurement, here or in the notes, used r²SCAN's step from the supercell's highest filled level to the valence-band top. None was repeated with the hybrid's own step, which is used here. That step is calculated in our DFT code, and is taken to be the same in VASP."}, "notes": ["Only its likeliest places were calculated, so a lower one may have been missed. Only the nearest neighbours are listed, so longer bonds may be left out.", "The remaining notes are on the crystal's structure and ground state.", "r²SCAN puts Cu's and Ag's filled d levels too high, so such a compound's gap is typically 0.6 to 1.1 eV too narrow, and can close."], "caution": "Some of these results are doubtful; see the notes after them.", "values": {"host_band_gap_eV": 0.84, "stable_charges": [1, 0, -1], "transition_levels": [{"charges": "+1/0", "above_valence_band_eV": 0.55, "below_conduction_band_eV": 0.29}, {"charges": "0/-1", "above_valence_band_eV": 0.84, "below_conduction_band_eV": 0.0}]}, "structure": {"cell": {"a": 18.724, "b": 3.758, "c": 6.691, "beta": 95.09}, "sites": [["Cu", "4i", 0.0418, 0, 0.1635], ["Cu", "4i", 0.2898, 0, 0.5626], ["Ti", "4i", 0.3532, 0, 0.9427], ["Se", "4i", 0.0901, 0, 0.8431], ["Se", "4i", 0.2448, 0, 0.2107], ["Se", "4i", 0.4172, 0, 0.6409]], "relaxed_in": "r²SCAN", "starting_structure": "a calculated one, made by putting other elements into a structure from the Materials Project or the Crystallography Open Database and relaxing it with the learned potential PET-OMat"}, "ground_state": {"method": "r²SCAN", "program": "our DFT code", "energy_above_hull_meV_per_atom": 0, "magnetic_order": "none"}, "notes_on_the_results": {"notes": ["Charges from +1 to −1 were calculated, in a supercell of 48 atoms whose images lie 10.1 Å apart. There, at one mean-value k-point, away from Γ, VASP relaxed twelve defect structures with PBEsol, and then, with r²SCAN, the best at each charge that the defect held. A relaxation stops, often at its first step in the second functional, once it is predicted to gain under 4 meV more in the first or 8 meV in the second, and that gain is counted. One that runs out of steps may have up to 50 meV left. The size correction (after Kumagai and Oba) uses a static permittivity of 12 to 31 by axis, from our DFT code's perturbation theory with r²SCAN. That functional gives this crystal a direct gap of only 0.47 eV, so the permittivity is a rough one, from a coarse k-mesh that avoids the points of high symmetry.", "VASP then ran HSE06 on three of the defect's structures and on the perfect cell, with the atoms held. Those are the states that were stable in r²SCAN or might become so, and the hybrid hasn't tested any other charge. The valence-band top is the perfect cell's highest level, moved by HSE06's own step from its k-point to the true top, and the gap of 0.8 eV is HSE06's by our DFT code. The step from the perfect cell's highest filled level to the valence-band top is 0.24 eV, by two HSE06 runs in our DFT code on r²SCAN's structures: the perfect supercell at its one k-point, and the crystal's own cell on a k-mesh. Having only one k-point shifts that level, usually downwards through the exact exchange, and counting the step from it cancels that error.", "As the Fermi level rises through the gap, the defect's charge goes from +1 to 0, then −1. (+1/0) lies 0.55 eV above the valence-band top and 0.29 eV below the conduction-band bottom. (0/−1) lies 0.84 eV above the valence-band top and 0.00 eV below the conduction-band bottom.", "Counting from the valence-band top, the study from r²SCAN's energies, in the same gap, has (+1/0) at 0.68 eV; (0/−1) at 0.75 eV.", "At a charge of +1, it has 1 Se at 1.51 Å. At a charge of 0, with one unpaired electron and 77% of the atoms' spin on one Ti, it has 1 Se at 1.51 Å. At a charge of −1, it has 2 Ti at 1.80 Å and 1 Cu at 1.82 Å.", "The level (0/−1) lies so near the conduction-band bottom that the charge −1 may not be stable."]}, "run_times": {"this_property": ["Our DFT code, r²SCAN single point (12 atoms, 36 k-points): 9 s on 4 vCPUs (Intel Xeon).", "Our DFT code, HSE06 single point with band energies (12 atoms, 80 k-points, bands at 4 k-points): 4.3 min on 16 vCPUs (AMD EPYC).", "Our DFT code, HSE06 single point (12 atoms, 80 k-points): 3.1 min on 16 vCPUs (AMD EPYC).", "Our DFT code, r²SCAN single point with band energies (12 atoms, 135 k-points, bands at 4 k-points): 23 s on 4 vCPUs (Intel Xeon).", "Our DFT code, r²SCAN DFPT permittivity and Born charges with their ground state (12 atoms, 36 k-points): 3.6 min on 16 vCPUs (AMD EPYC).", "Our DFT code, r²SCAN DFPT Γ-point phonons with their ground state (12 atoms, 36 k-points): 16 min on 16 vCPUs (AMD EPYC).", "pydefect, finite-size charge corrections, 14 runs: 2 to 3 s each on 4 vCPUs (AMD EPYC), summing to 36 s.", "Our DFT code, HSE06 single point of the perfect supercell for the step to the valence-band top (48 atoms, 1 k-point): 26 s on 16 vCPUs (Intel Xeon).", "Our DFT code, HSE06 single point with band edges for the step to the valence-band top (12 atoms, 84 k-points): 46 s on 16 vCPUs (Intel Xeon).", "Its runs, timed or not, include those on the perfect crystal, and the semilocal search for the defect's structures."]}}